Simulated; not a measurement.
{"formula": "SrLa2Ir", "space_group": "R3m", "property": "magnetic moments under pressure", "method": {"name": "r²SCAN, from cells of slightly less and more volume with the shape and atoms relaxed, at 0 K", "program": "dft", "known_error": "In our tests of r²SCAN on three strongly magnetic metals, the net moment's fall with pressure was within 12% of the measured one in two of them, but three times too small in YFe₂, and in 29 crystals whose d ln m/d ln V was 1 or more, another meta-GGA found no magnetic order in half, and typically differed by a factor of two in the rest."}, "notes": ["The values leave out spin–orbit coupling.", "The remaining notes are on the crystal's structure and ground state.", "r²SCAN can give a metal moments that are too large, or that the real one lacks, and can choose the wrong order."], "caution": "Some of these results are doubtful; see the notes after them.", "values": {"log_moment_slope_with_log_volume": -1.22, "hydrostatic_bulk_modulus_GPa": 22.4}, "structure": {"cell": {"a": 4.256, "c": 30.519}, "sites": [["Sr", "3a", 0, 0, 0], ["La", "3a", 0, 0, 0.2177], ["La", "3a", 0, 0, 0.4532], ["Ir", "3a", 0, 0, 0.8359]], "relaxed_in": "r²SCAN", "starting_structure": "a calculated one from the Alexandria database"}, "ground_state": {"method": "r²SCAN", "program": "dft", "energy_above_hull_meV_per_atom": null, "magnetic_order": "antiferromagnetic", "kind_of_order_is_decided_in_this_method": false}, "notes_on_the_results": {"notes": ["With 2% less and more volume (steps of 0.02 in ln V), and the shape and atoms relaxed, in the same magnetic order, the pressure changes by +0.47 and −0.42 GPa, which is a bulk modulus of 22.4 GPa. Each 1% of volume changes a by 0.21% and c by 0.58%.", "The integral of the spin density's size, which is 0.28 μB per atom, changes by +2.19% when squeezed and by −2.69% when stretched, so d ln m/d ln V is −1.22.", "Its elastic constants didn't settle whether the structure is mechanically stable, and these results are for it with its symmetry kept.", "The remaining notes are on the crystal's structure and ground state.", "The magnetic order is undecided, since the lowest states are too close to rank with confidence."]}, "run_times": {"this_property": ["r²SCAN relaxation in a fixed cell, 5 runs (8 atoms, 361 k-points, spin-polarised): from 44 s (1 step) to 86 s (3 steps) on 16 vCPUs (AMD EPYC), summing to 5.0 min."]}}